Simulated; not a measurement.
{"formula": "CaIn2Te4", "space_group": "I4/m", "property": "relaxed structure and formation energy", "method": {"name": "r²SCAN+rVV10", "program": "dft"}, "notes": ["A learned potential took the relaxation's first steps, and DFT finished it. No distortion of lower symmetry was looked for, except any that an order of spins or orbitals brings, so the crystal may be unstable against one.", "The values with spin–orbit coupling rest on a further run, with no atom moved. All the others leave it out.", "The hull is built from a list of measured and predicted phases of these elements, in the same method. Most of those were relaxed by a learned potential and then loosely by DFT, which in a few left the potential's cell as it was.", "The formation energy is relative to fcc Ca, fcc In and trigonal Te.", "The gap in r²SCAN+rVV10 is typically 20 to 30% too narrow, by our tests.", "With spin–orbit coupling a gap in r²SCAN+rVV10 is usually too narrow, so it needn't be nearer the real one than the gap without."], "values": {"formation_energy_eV_per_atom": -0.758, "energy_above_hull_meV_per_atom": 92, "cohesive_energy_eV_per_atom": 3.26, "band_gap_eV": 1.3, "gap_is_direct": false, "least_direct_gap_eV": 1.78, "density_g_per_cm3": 5.11, "volume_Å3_per_atom": 36.21, "magnetic_order": "none", "formation_energy_with_spin_orbit_eV_per_atom": -0.753, "band_gap_with_spin_orbit_eV": 1.09, "least_direct_gap_with_spin_orbit_eV": 1.74, "dimensions_of_bonding": 3, "is_polar": false, "nearest_neighbours_Å": {"In–Te": 2.82, "Ca–Te": 3.16}, "neighbours": {"Ca": "4 Te at 3.16 Å [CaTe₄ square]", "In": "4 Te at 2.82 Å [InTe₄ tetrahedron, angles 101 to 114°]", "Te": "2 In at 2.82 Å (79° apart) and 1 Ca at 3.16 Å"}, "shortest_distances_of_other_pairs_Å": {"In–In": 3.6}, "lowest_mixture_of_other_formulas": [{"formula": "In2Te3", "space_group": "Cc", "share_of_atoms": 0.714, "formation_energy_eV_per_atom": -0.42, "structure_is_from": "our own calculations"}, {"formula": "CaTe", "space_group": "Fm-3m", "share_of_atoms": 0.286, "formation_energy_eV_per_atom": -1.927, "structure_is_from": "the Materials Project"}], "energy_above_that_mixture_meV_per_atom": 92}, "structure": {"cell": {"a": 8.396, "c": 7.19}, "sites": [["Ca", "2a", 0, 0, 0], ["In", "4d", 0, 0.5, 0.25], ["Te", "8h", 0.1898, 0.3246, 0]], "relaxed_in": "r²SCAN+rVV10", "before_relaxation": {"source": "a calculated one from the Alexandria database", "space_group": "I4/m", "cell": {"a": 8.555, "c": 7.26}, "sites": [["Ca", "2a", 0, 0, 0], ["In", "4d", 0, 0.5, 0.25], ["Te", "8h", 0.1849, 0.3213, 0]]}}, "notes_on_the_results": {"notes": ["Through its 4 Te, Ca shares corners with 8 In. Through its 4 Te, In shares edges with 2 In, and corners with 4 Ca.", "Another structure of this formula, one built by analogy with a form of SrIn₂Te₄, in space group Cccm, lies 59 meV per atom below the crystal. That structure has a formation energy of −0.817 eV per atom and 34.0 Å³ per atom, and is listed with 14 atoms in its primitive cell. On its own mesh of k-points, that structure's gap is 1.1 eV in r²SCAN+rVV10.", "No moments survive from a start with parallel spins.", "The band gap is indirect, from Γ to the zone-boundary point k = (1, 0, 0). The least direct gap lies at the zone-boundary point k = (1, 0, 0). Here k is in the reciprocal axes of the conventional cell."], "on_the_method": {"known_error": "On compounds with a large volume per atom in our tests, it missed measured formation enthalpies by 0.06 eV per atom and volumes by 1.7% on average. Its competing phases and elements may have used any of our builds. Put on one zero, their energies agreed within 0.13 meV per atom in nine of ten, but about one magnetic run in fifty ended in another state."}}, "run_times": {"relaxation_and_ground_state": ["The learned potential PET-MAD, first guess at the structure, which DFT may not use (7 atoms): 10 s on 4 vCPUs (Intel Xeon).", "r²SCAN+rVV10 single point, 2 runs (7 atoms): 7 s (3×3×3 k-mesh) and 12 s (32 k-points, spin-polarised) on 4 vCPUs (Intel Xeon).", "r²SCAN+rVV10 relaxation (7 atoms, 32 k-points, 8 steps): 18 s on 4 vCPUs (Intel Xeon).", "r²SCAN+rVV10 relaxation (7 atoms, 192 k-points, 4 steps): 8 s on 16 vCPUs (AMD EPYC).", "r²SCAN+rVV10 single point with band energies, 2 runs (7 atoms, 32 k-points): 7 s (bands at 6 k-points) and 22 s (bands at 41 k-points) on 4 vCPUs (Intel Xeon).", "r²SCAN+rVV10+SOC single point with band energies, 2 runs (7 atoms, 3×3×3 k-mesh): 6 s (with a search for the band edges over many further k-points) and 7 s (bands at 10 k-points) on 16 vCPUs (AMD EPYC).", "Together these used 11 vCPU-minutes."]}}